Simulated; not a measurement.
{"material": "amorphous SiO₂/largely crystalline HfO₂ with an oxide layer of 75% Nb and 25% La", "family": "dipole layers between amorphous silica and largely crystalline hafnia", "design": {"dopant": "Nb", "codopant": "La", "share": 25}, "added_cations_1e14_per_cm2": {"La": 1.81, "Nb": 5.44}, "method": "Learned potentials made this structure. NEP89 quenched the two films, and PET-MAD relaxed them, and then, with every mass set to 25 u, melted the middle of the stack at 5000 K, held it at 3200 K for 4.5 ps, cooled it to 1400 K in 9 ps and then to 100 K, and relaxed it. r²SCAN at 500 eV (PAW, Γ point, dipole correction) then relaxed it for up to 12 steps, towards 0.12 eV/Å. Atoms tagged 0 stayed where the potentials put them, and those tagged 2 moved as one body. The undoped stacks' and crystalline oxides' values were calculated beforehand in the DFT code, with the same PAW files. A threshold shift is the vacuum step of a blank, which is the same stack with a layer of HfO₂, less this stack's.", "check_against_measurements": "This method missed its check: for six elements, differences between mean shifts were 0.32 V off, where 0.25 was allowed and predicting no change gives 0.44. That supports a large change's direction, and not its size. The other quantities are unchecked. No measured shift was compared for Nb.", "limits": "There is no silicon channel, gate metal or fixed charge, and the layer was put at the interface by hand. The potentials have no explicit long-range electrostatics. PET-MAD's energies favour large dipoles more than r²SCAN's do, so it probably exaggerates differences between layers. The slab's free faces can set its gap. The melt's height is fixed by an assumed volume for each oxide, which the added thickness mostly repeats.", "note": "This is one small glass. Its step scatters from glass to glass by 0.6 to 1.2 V, depending on the layer, so only the mean of many is a prediction. A state's shares are as the DFT code divides it among the atoms, and another division would give other shares.", "zero_of_the_shifts": "The blank only adds HfO₂ to HfO₂, which should shift nothing, yet its vacuum step lies 0.26 ± 0.05 V from that of the stack with no layer, for an unknown cause. So the zero of these shifts is unsure by about that much, and those from the blank were mostly more negative than the measured ones. This layer's mean shift is negative from the blank and positive from the stack with no layer, so the calculation doesn't show which way it moves a threshold.", "threshold_shift_of_all_cells_V": {"mean": -0.256, "standard_error": 0.071, "cells": 127, "mean_from_the_stack_with_no_layer": 0.009}, "r2SCAN": {"vacuum_step_hafnia_less_silica_eV": -0.832, "slab_gap_eV": 3.209, "highest_filled_state_shares": {"O": 0.95, "Si": 0.0, "Hf": 0.05, "Nb": 0.0, "La": 0.0}, "lowest_empty_state_shares": {"O": 0.3, "Si": 0.01, "Hf": 0.01, "Nb": 0.67, "La": 0.0}, "threshold_shift_V": -0.464, "largest_force_left_eV_per_angstrom": 0.076, "dopants": {"La": {"effective_coordination_number": 5.24, "oxygen_bond_angstrom": 2.419, "share_of_its_oxygens_on_Si": 0.44, "share_of_its_oxygens_on_Hf": 0.33}, "Nb": {"effective_coordination_number": 4.62, "oxygen_bond_angstrom": 1.915, "share_of_its_oxygens_on_Si": 0.46, "share_of_its_oxygens_on_Hf": 0.54}}, "Si_O_Si_bridges": 40, "oxygens_on_one_Si": 17, "O_O_bonds": 0}, "structure_from_the_learned_potentials": {"cell_angstrom": [10.5, 10.5, 30.0], "elements": "O O Si O O O O Si O O O Si O O O Si O Si Si O O O O O O O Si O Si Si O O O Si O O Si O Si O Si O O O O Si O O Si O Si O O O O Si O O Si O O Si Si O O Si Si O Si Si O O O O Hf O O O O O O O O O Hf Hf O Hf Hf O O Hf O Hf O O O Hf O Hf Hf O O O O O O Hf Hf O O O Hf Hf O O Hf O Hf O O Hf O O O Hf O O O O Hf Hf O Hf O O O Hf O O O O Hf Hf O O O O O O O O Nb O Nb O Nb O O O Nb La Nb O La O O Nb O O", "tags": "10001001100001100100101100100110101011111001100111110011100001001111001122121112221222121112211211212121222122111212121122221221111222112111212111111111111111111111111111", "positions_angstrom": [[6.288, 8.704, 10.062], [10.329, 9.98, 5.612], [3.38, 1.358, 6.315], [6.757, 5.049, 8.509], [0.692, 9.669, 10.187], [6.169, 8.656, 5.812], [4.841, 9.188, 7.994], [1.451, 7.923, 13.608], [5.561, 2.887, 12.669], [3.032, 5.545, 5.387], [8.821, 7.913, 5.688], [7.364, 7.682, 6.355], [7.902, 3.769, 6.54], [8.191, 7.138, 10.501], [3.853, 1.778, 10.682], [0.332, 0.782, 6.43], [10.494, 8.426, 7.72], [3.438, 2.468, 9.274], [10.331, 9.633, 8.81], [9.469, 2.91, 8.536], [10.255, 2.939, 11.062], [4.723, 3.605, 9.136], [6.029, 5.51, 10.919], [4.024, 9.764, 10.473], [10.488, 4.592, 6.832], [1.016, 7.548, 5.421], [0.283, 3.202, 9.58], [3.54, 8.05, 6.049], [9.413, 3.357, 6.976], [4.2, 3.596, 13.204], [9.902, 3.916, 13.583], [0.295, 0.471, 8.034], [1.787, 2.556, 9.452], [10.304, 8.426, 6.09], [3.173, 2.604, 13.96], [1.853, 0.997, 5.995], [4.44, 7.193, 17.584], [4.739, 4.688, 14.278], [4.566, 0.491, 11.363], [8.094, 2.351, 12.505], [0.479, 9.991, 11.782], [9.912, 2.078, 6.108], [6.963, 6.157, 6.052], [6.904, 3.094, 10.343], [0.728, 4.762, 9.289], [3.625, 4.202, 6.153], [1.872, 6.428, 7.552], [3.643, 4.54, 11.968], [7.728, 8.302, 9.469], [4.011, 7.271, 9.943], [6.039, 4.314, 9.741], [0.435, 8.535, 12.524], [3.558, 1.579, 7.922], [3.666, 2.724, 5.464], [6.192, 0.76, 11.278], [4.764, 8.689, 9.543], [2.265, 6.822, 12.699], [4.324, 0.111, 5.848], [2.386, 6.914, 6.069], [5.187, 4.408, 6.52], [7.48, 7.823, 7.955], [7.506, 6.115, 11.575], [4.714, 9.126, 6.393], [2.556, 3.998, 7.376], [7.347, 6.6, 13.086], [9.276, 3.55, 12.185], [6.657, 2.245, 11.686], [7.942, 7.514, 15.52], [6.7, 4.818, 6.898], [1.29, 4.928, 7.788], [8.496, 4.826, 11.572], [8.786, 9.524, 9.344], [6.397, 5.737, 24.549], [1.147, 8.491, 22.788], [1.372, 6.403, 16.728], [1.139, 5.763, 22.597], [2.632, 1.751, 20.516], [0.409, 3.58, 20.012], [9.629, 5.826, 20.088], [4.651, 8.493, 22.776], [4.65, 0.518, 22.591], [6.398, 0.487, 24.544], [0.158, 8.106, 17.6], [2.895, 5.738, 24.543], [9.9, 9.611, 23.086], [8.145, 1.774, 24.181], [2.345, 4.844, 15.979], [8.146, 7.023, 24.178], [1.176, 1.805, 19.202], [5.03, 2.117, 19.083], [6.681, 4.64, 16.18], [4.647, 1.776, 24.175], [4.646, 3.241, 22.786], [6.115, 8.737, 19.364], [4.358, 7.612, 19.428], [9.897, 8.176, 24.613], [3.093, 4.805, 20.873], [8.437, 1.531, 17.265], [6.395, 8.178, 24.6], [4.393, 0.891, 20.534], [4.647, 7.028, 24.17], [6.508, 0.976, 17.135], [6.395, 2.928, 24.61], [8.275, 3.34, 18.046], [1.143, 3.238, 22.785], [9.894, 5.734, 24.549], [8.153, 8.488, 22.788], [9.534, 8.503, 15.969], [9.892, 4.358, 23.078], [9.894, 2.926, 24.606], [6.14, 10.051, 20.813], [6.257, 4.41, 20.966], [8.488, 7.252, 20.877], [2.894, 4.359, 23.078], [9.757, 8.862, 20.914], [2.9, 8.177, 24.6], [9.844, 4.417, 18.356], [9.9, 0.485, 24.557], [1.277, 5.447, 20.426], [1.325, 10.12, 19.061], [2.894, 2.927, 24.605], [2.9, 9.61, 23.074], [8.152, 0.512, 22.6], [4.648, 5.763, 22.593], [8.081, 8.294, 19.13], [1.145, 1.774, 24.177], [2.901, 0.486, 24.542], [4.266, 3.008, 16.522], [1.397, 1.272, 15.12], [4.32, 10.189, 18.744], [2.111, 2.821, 16.145], [6.397, 4.359, 23.08], [8.143, 3.234, 22.786], [1.144, 7.025, 24.177], [8.826, 9.951, 17.157], [1.674, 0.333, 12.472], [8.144, 5.762, 22.596], [9.828, 9.475, 18.958], [4.738, 5.611, 18.14], [3.977, 0.386, 15.733], [1.142, 0.516, 22.596], [9.935, 5.607, 16.7], [6.404, 9.61, 23.075], [4.956, 5.636, 20.434], [8.735, 1.85, 15.326], [2.479, 8.991, 14.281], [9.91, 9.896, 14.636], [4.496, 6.702, 15.94], [6.461, 7.145, 20.659], [1.664, 7.457, 20.207], [1.35, 5.453, 18.464], [2.847, 7.727, 17.543], [2.765, 0.432, 14.136], [7.213, 10.229, 13.996], [8.762, 0.608, 13.851], [3.186, 9.637, 20.959], [4.912, 4.774, 16.166], [0.449, 2.958, 17.397], [2.594, 1.702, 17.762], [5.66, 8.281, 17.383], [3.837, 6.442, 11.71], [8.492, 5.242, 14.842], [4.679, 1.203, 17.454], [4.302, 0.254, 12.924], [5.943, 8.328, 14.688], [4.866, 7.425, 12.724], [9.685, 1.008, 18.96], [2.614, 8.765, 19.425], [9.57, 0.231, 12.11], [0.604, 7.294, 14.889]]}, "structure_after_r2SCAN": {"cell_angstrom": [10.5, 10.5, 30.0], "elements": "O O Si O O O O Si O O O Si O O O Si O Si Si O O O O O O O Si O Si Si O O O Si O O Si O Si O Si O O O O Si O O Si O Si O O O O Si O O Si O O Si Si O O Si Si O Si Si O O O O Hf O O O O O O O O O Hf Hf O Hf Hf O O Hf O Hf O O O Hf O Hf Hf O O O O O O Hf Hf O O O Hf Hf O O Hf O Hf O O Hf O O O Hf O O O O Hf Hf O Hf O O O Hf O O O O Hf Hf O O O O O O O O Nb O Nb O Nb O O O Nb La Nb O La O O Nb O O", "tags": "10001001100001100100101100100110101011111001100111110011100001001111001122121112221222121112211211212121222122111212121122221221111222112111212111111111111111111111111111", "positions_angstrom": [[6.308, 8.652, 10.071], [10.329, 9.98, 5.612], [3.38, 1.358, 6.315], [6.757, 5.049, 8.509], [0.774, 9.624, 10.117], [6.169, 8.656, 5.812], [4.841, 9.188, 7.994], [1.525, 7.844, 13.483], [5.63, 2.835, 12.593], [3.032, 5.545, 5.387], [8.821, 7.913, 5.688], [7.364, 7.682, 6.355], [7.902, 3.769, 6.54], [8.234, 7.067, 10.435], [3.887, 1.737, 10.662], [0.332, 0.782, 6.43], [10.494, 8.426, 7.72], [3.455, 2.457, 9.279], [10.331, 9.633, 8.81], [9.469, 2.91, 8.536], [10.3, 2.91, 11.033], [4.723, 3.605, 9.136], [6.065, 5.461, 10.916], [4.043, 9.723, 10.446], [10.488, 4.592, 6.832], [1.016, 7.548, 5.421], [0.304, 3.195, 9.558], [3.54, 8.05, 6.049], [9.413, 3.357, 6.976], [4.229, 3.532, 13.054], [9.986, 3.838, 13.542], [0.295, 0.471, 8.034], [1.81, 2.559, 9.447], [10.304, 8.426, 6.09], [3.225, 2.524, 13.819], [1.853, 0.997, 5.995], [4.558, 7.155, 17.407], [4.705, 4.699, 14.076], [4.628, 0.447, 11.308], [8.152, 2.294, 12.429], [0.591, 9.947, 11.707], [9.912, 2.078, 6.108], [6.963, 6.157, 6.052], [6.957, 3.061, 10.27], [0.731, 4.761, 9.286], [3.625, 4.202, 6.153], [1.872, 6.428, 7.552], [3.671, 4.428, 11.789], [7.75, 8.276, 9.468], [4.045, 7.215, 9.885], [6.058, 4.278, 9.726], [0.509, 8.479, 12.413], [3.558, 1.579, 7.922], [3.666, 2.724, 5.464], [6.248, 0.724, 11.155], [4.788, 8.646, 9.528], [2.304, 6.719, 12.58], [4.324, 0.111, 5.848], [2.386, 6.914, 6.069], [5.187, 4.408, 6.52], [7.48, 7.823, 7.955], [7.545, 6.076, 11.531], [4.714, 9.126, 6.393], [2.556, 3.998, 7.376], [7.392, 6.616, 13.017], [9.327, 3.498, 12.157], [6.721, 2.193, 11.606], [8.044, 7.518, 15.413], [6.7, 4.818, 6.898], [1.29, 4.928, 7.788], [8.529, 4.784, 11.589], [8.801, 9.508, 9.375], [6.538, 5.708, 24.36], [1.288, 8.462, 22.599], [1.489, 6.373, 16.581], [1.279, 5.734, 22.408], [2.769, 1.707, 20.34], [0.543, 3.56, 19.86], [9.759, 5.81, 19.917], [4.792, 8.463, 22.588], [4.79, 0.488, 22.402], [6.538, 0.457, 24.355], [0.295, 8.088, 17.46], [3.035, 5.709, 24.354], [10.04, 9.581, 22.897], [8.286, 1.744, 23.992], [2.47, 4.811, 15.837], [8.287, 6.993, 23.99], [1.306, 1.788, 19.04], [5.152, 2.089, 18.908], [6.727, 4.582, 15.921], [4.788, 1.746, 23.986], [4.786, 3.212, 22.597], [6.247, 8.702, 19.174], [4.488, 7.574, 19.23], [10.038, 8.146, 24.424], [3.231, 4.775, 20.69], [8.571, 1.528, 17.159], [6.536, 8.149, 24.411], [4.529, 0.853, 20.354], [4.787, 6.998, 23.981], [6.648, 0.957, 17.001], [6.535, 2.898, 24.421], [8.379, 3.357, 17.877], [1.284, 3.209, 22.596], [10.035, 5.704, 24.36], [8.294, 8.458, 22.599], [9.644, 8.484, 15.85], [10.033, 4.328, 22.89], [10.034, 2.896, 24.417], [6.275, 10.019, 20.615], [6.398, 4.383, 20.78], [8.61, 7.23, 20.698], [3.034, 4.33, 22.89], [9.897, 8.826, 20.741], [3.041, 8.148, 24.411], [9.957, 4.406, 18.222], [10.041, 0.456, 24.368], [1.42, 5.419, 20.258], [1.459, 10.108, 18.87], [3.035, 2.898, 24.416], [3.041, 9.581, 22.886], [8.293, 0.482, 22.412], [4.789, 5.733, 22.404], [8.214, 8.279, 18.96], [1.286, 1.745, 23.988], [3.042, 0.457, 24.353], [4.374, 2.945, 16.307], [1.515, 1.172, 15.037], [4.439, 10.16, 18.558], [2.2, 2.784, 15.992], [6.538, 4.33, 22.891], [8.284, 3.205, 22.597], [1.284, 6.995, 23.988], [8.968, 9.952, 17.018], [1.826, 0.244, 12.365], [8.285, 5.733, 22.408], [9.962, 9.468, 18.802], [4.847, 5.568, 17.942], [4.112, 0.264, 15.604], [1.283, 0.486, 22.408], [10.042, 5.601, 16.576], [6.544, 9.581, 22.886], [5.095, 5.591, 20.241], [8.879, 1.808, 15.224], [2.567, 8.894, 14.159], [10.053, 9.848, 14.504], [4.586, 6.681, 15.765], [6.589, 7.108, 20.464], [1.813, 7.429, 20.023], [1.475, 5.421, 18.297], [2.966, 7.702, 17.37], [2.87, 0.333, 14.046], [7.335, 10.216, 13.862], [8.894, 0.575, 13.759], [3.326, 9.598, 20.772], [4.959, 4.741, 15.964], [0.556, 2.933, 17.254], [2.727, 1.69, 17.6], [5.779, 8.243, 17.197], [3.901, 6.358, 11.635], [8.597, 5.271, 14.73], [4.808, 1.183, 17.282], [4.449, 0.191, 12.878], [6.028, 8.344, 14.568], [4.9, 7.379, 12.638], [9.809, 0.998, 18.846], [2.739, 8.746, 19.226], [9.72, 0.25, 12.016], [0.666, 7.223, 14.749]]}, "run_times": ["melt and quench of 2 cells with the learned potential PET-MAD, 64 runs (170 atoms): 2,543 to 5,488 s each on 4 vCPUs (AMD EPYC, Intel Xeon).", "r²SCAN relaxation, 128 runs (170 atoms): 110 to 845 s each on 16 vCPUs (AMD EPYC, Intel Xeon).", "HSE06 single point, 4 runs (170 atoms): 463 to 545 s each on 16 vCPUs (AMD EPYC)."]}